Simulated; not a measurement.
{"formula": "Ni5In3", "space_group": "Cmmm", "property": "relaxed structure and formation energy", "method": {"name": "r²SCAN", "program": "dft", "known_error": "On alloys and other crystals with few anions or none in our tests, it missed measured formation enthalpies by 0.05 eV per atom and volumes by 1.5% on average. Its competing phases and elements may have used any of our builds. Put on one zero, their energies agreed within 0.13 meV per atom in nine of ten, but about one magnetic run in fifty ended in another state."}, "notes": ["A learned potential took the relaxation's first steps, and DFT finished it. No distortion of lower symmetry was looked for, except any that an order of spins or orbitals brings, so the crystal may be unstable against one.", "The hull is built from a list of measured and predicted phases of these elements, in the same method. Most of those were relaxed by a learned potential and then loosely by DFT, which in a few left the potential's cell as it was.", "In our tests the cohesive energies of 22 transition metals missed by 0.4 eV per atom on average, and a compound carries its elements' errors in proportion.", "The states at the Fermi level are averaged over about 0.1 eV.", "A label such as Ni1 counts that element's sites, in the structure's order.", "The formation energy is relative to ferromagnetic fcc Ni and tetragonal In."], "caution": "Some of these results are doubtful; see the notes after them.", "structure": {"cell": {"a": 6.963, "b": 8.003, "c": 3.993}, "sites": [["Ni", "2a", 0, 0, 0], ["Ni", "4e", 0.25, 0.25, 0], ["Ni", "4h", 0.2678, 0, 0.5], ["In", "2b", 0.5, 0, 0], ["In", "4j", 0, 0.2196, 0.5]], "relaxed_in": "r²SCAN", "before_relaxation": {"source": "a calculated one from the Alexandria database", "space_group": "Cmmm", "cell": {"a": 7.06, "b": 8.124, "c": 4.029}, "sites": [["Ni", "2a", 0, 0, 0], ["Ni", "4e", 0.25, 0.25, 0], ["Ni", "4h", 0.267, 0, 0.5], ["In", "2b", 0.5, 0, 0], ["In", "4j", 0, 0.2199, 0.5]]}}, "values": {"formation_energy_eV_per_atom": -0.062, "energy_above_hull_meV_per_atom": 105, "cohesive_energy_eV_per_atom": 3.87, "band_gap_eV": 0.0, "states_at_fermi_level_per_eV_per_atom": 0.61, "unenhanced_sommerfeld_coefficient_mJ_per_K2_per_mol_of_atoms": 1.44, "density_g_per_cm3": 9.52, "volume_Å3_per_atom": 13.91, "magnetic_order": "ferromagnetic", "kind_of_order_is_decided_in_this_method": false, "net_moment_μB_per_formula_unit": 0.23, "dimensions_of_bonding": 3, "is_polar": false, "nearest_neighbours_Å": {"Ni–In": 2.56, "Ni–Ni": 2.65}, "neighbours": {"Ni1": "8 Ni (4 at 2.65 and 4 at 2.73 Å) and 4 In at 2.66 Å [cuboctahedron]", "Ni2": "6 Ni (2 at 2.65 and 4 at 2.83 Å) and 6 In (2 at 2.65 and 4 at 2.66 Å) [cuboctahedron]", "Ni3": "6 In (2 at 2.56, 2 at 2.57 and 2 at 2.77 Å) and 6 Ni (2 at 2.73 and 4 at 2.83 Å)", "In1": "8 Ni (4 at 2.57 and 4 at 2.65 Å) and 4 In at 3.00 Å [cuboctahedron]", "In2": "10 Ni (2 at 2.56, 6 at 2.66 and 2 at 2.77 Å) and 2 In at 3.00 Å [cuboctahedron]"}, "lowest_mixture_of_other_formulas": [{"formula": "NiIn", "space_group": "P6/mmm", "share_of_atoms": 0.75, "formation_energy_eV_per_atom": -0.222, "structure_is_from": "the Materials Project"}, {"formula": "Ni", "share_of_atoms": 0.25}], "energy_above_that_mixture_meV_per_atom": 105}, "notes_on_the_results": {"notes": ["Its moments are too faint for the states to be ranked, so the kind of order isn't decided.", "Another structure of this formula, one built by analogy with a form of Pd₅In₃, in space group Pbam, lies 2 meV per atom below the crystal, which counts as a tie, and has nearly the same volume.", "The relaxed crystal is itself among the listed phases, one built by analogy with a form of Ni₅Al₃.", "DFT often gives a metal weak moments that the real one lacks, so this one's may not be real."]}, "run_times": {"relaxation_and_ground_state": ["The learned potential PET-OMat, first guess at the structure, which DFT may not use (8 atoms): 10 s on 4 vCPUs (AMD EPYC).", "r²SCAN single point, 9 runs (8 atoms): from 11 s (288 k-points, light settings) to 92 s (288 k-points, spin-polarised, light settings) on 4 vCPUs (Intel Xeon), summing to 5.4 min.", "r²SCAN single point, 2 runs (spin-polarised): 19 s (8 atoms, 720 k-points) and 20 s (16 atoms, 144 k-points, light settings) on 16 vCPUs (Intel Xeon).", "r²SCAN relaxation, 2 runs (8 atoms, spin-polarised): 15 s (336 k-points, 7 steps) and 41 s (720 k-points, 5 steps) on 16 vCPUs (Intel Xeon).", "r²SCAN single point with band energies (8 atoms, 720 k-points, bands at 296 k-points, spin-polarised): 29 s on 16 vCPUs (Intel Xeon).", "Together these used 55 vCPU-minutes."]}}